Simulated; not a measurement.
{"formula": "MgCdTeSe", "space_group": "R3m", "property": "point defect", "of": {"defect": "Se on Te's site"}, "method": {"name": "r²SCAN+rVV10 supercell at one k-point, searched from several starting structures in PBEsol, corrected for its size, and set against HSE06's band edges", "program": "VASP 6.6.1, with our DFT code for the band edges and the permittivity, and pydefect 0.10.1 for the correction"}, "notes": ["Charges from +2 to −2 were calculated, in a supercell of 48 atoms whose images lie 11.7 Å apart. There, at one mean-value k-point, away from Γ, VASP relaxed 15 defect structures with PBEsol, and then, with r²SCAN+rVV10, the best at each charge that the defect held. A relaxation stops, often at its first step in the second functional, once it is predicted to gain under 4 meV more in the first or 8 meV in the second, and that gain is counted. One that runs out of steps may have up to 50 meV left. The size correction (after Kumagai and Oba) uses a static permittivity of 8.5.", "An electron that might trap itself beside it wasn't sought. Only the nearest neighbours are listed, so longer bonds may be left out.", "The remaining notes are on the crystal's structure and ground state.", "The gap in r²SCAN+rVV10 is typically 20 to 30% too narrow, by our tests.", "With spin–orbit coupling a gap in r²SCAN+rVV10 is usually too narrow, so it needn't be nearer the real one than the gap without."], "caution": "Some of these results are doubtful; see the notes after them.", "structure": {"cell": {"a": 4.409, "c": 21.656}, "sites": [["Mg", "3a", 0, 0, 0], ["Cd", "3a", 0, 0, 0.4864], ["Te", "3a", 0, 0, 0.8709], ["Se", "3a", 0, 0, 0.364]], "relaxed_in": "r²SCAN+rVV10", "starting_structure": "a calculated one from the Alexandria database"}, "values": {"stable_charges": null, "transition_levels": null, "formation_energy_with_fermi_level_at_valence_band_top_eV": null, "formation_energy_with_fermi_level_in_mid_gap_eV": null}, "ground_state": {"method": "r²SCAN+rVV10", "program": "our DFT code", "energy_above_hull_meV_per_atom": 72, "magnetic_order": "none"}, "notes_on_the_results": {"notes": ["The band edges are HSE06's, by our DFT code, 1.8 eV apart. Aligned by the mean electrostatic potential, HSE06's valence-band top lies 0.24 eV below r²SCAN+rVV10's, and its conduction-band bottom 0.10 eV above r²SCAN+rVV10's, whose gap is 1.48 eV with the supercell's settings. These values leave out spin–orbit coupling, which narrows the ground state's gap by 0.26 eV. Unless it is said below, a deep level stays put while those edges move, so its depth changes by that edge's shift.", "The defect's levels aren't settled, since at a charge of +2 the whole cell rearranged. Started from the same rearrangement, the perfect supercell gains nothing that matters in PBEsol, so the rearrangement is the defect's own, and reaches too far for this cell.", "The study goes on without counting those runs of the defect, so none of the numbers below is settled. That leaves no calculated state at a charge of +2, though one there may be stable. It may lie far lower, so any formation energy below may be far too high, and any charge beyond those that were calculated is a guess. The states that are counted give no level in the gap.", "At a charge of 0, it has 1 Mg at 2.62 Å and 3 Cd at 2.65 Å, where Te had 3 Cd at 2.78 Å and 1 Mg at 2.80 Å.", "Formation energy, not settled: −0.11 eV with the Fermi level in mid-gap (−0.11 eV at the valence-band top and −0.11 eV at the conduction-band bottom), under the conditions of growth that favour the defect most, with chemical potentials, counted from the elements at 0 K, of −0.42 eV for Se and 0.00 eV for Te, in equilibrium with solid CdTe from the Materials Project and solid CdSe from the Materials Project. Under the conditions that favour it least, it costs 0.47 eV more. Where the energy is below zero, the defect would form until it had moved the Fermi level. These energies put the crystal 72 meV per atom above its competing phases of other formulas, so it is taken as level with them, which narrows the chemical potentials' range or fixes them.", "At a charge of +2 at least one starting structure didn't settle, or rearranged the whole cell, and is left out.", "These further numbers aren't settled. A state at a charge of +2 isn't counted, since the whole cell rearranged. If it is counted, then by r²SCAN+rVV10's own states, at +2 and 0, the uncounted state at a charge of +2 misses being stable by 2.41 eV."], "on_the_method": {"known_error": "This sort of defect wasn't checked systematically, but donors' levels deeper than 0.1 eV were 0.4 eV from measured ones on average, and anion vacancies' 0.6 eV; formation energies were 0.5 eV off for Schottky and Frenkel pairs, nearly all in halides, and a like calculation of neutral oxygen vacancies was 0.8 eV off."}}, "run_times": {"this_property": ["Our DFT code, r²SCAN single point, 2 runs (4 atoms): 7 s (108 k-points) and 10 s (338 k-points) on 4 vCPUs (AMD EPYC).", "Our DFT code, r²SCAN single point with band energies, 2 runs (4 atoms, 108 k-points): 6 s (bands at 3 k-points) and 11 s (bands at 68 k-points) on 4 vCPUs (AMD EPYC).", "Our DFT code, HSE06 single point (4 atoms, 108 k-points): 18 s on 16 vCPUs (AMD EPYC).", "Our DFT code, r²SCAN single point with band energies (4 atoms, 196 k-points, bands at 4 k-points): 11 s on 4 vCPUs (Intel Xeon Platinum 8124M).", "Our DFT code, r²SCAN DFPT Γ-point phonons, permittivity and Born charges with their ground state (4 atoms, 108 k-points, 256-point k-mesh for the density and further k-points of its own for the field's response): 78 s on 4 vCPUs (Intel Xeon 6975P-C).", "pydefect, finite-size charge corrections, 13 runs: 2 s each on 4 vCPUs, summing to 26 s.", "Its runs, timed or not, include those on the perfect crystal, and any on an element, but not those behind its hull of competing phases."]}}